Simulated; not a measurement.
{"material": "amorphous SiO₂/largely crystalline HfO₂ with an oxide layer of 75% Sn and 25% Sc", "family": "dipole layers between amorphous silica and largely crystalline hafnia", "design": {"dopant": "Sc", "codopant": "Sn", "share": 75}, "added_cations_1e14_per_cm2": {"Sc": 1.81, "Sn": 5.44}, "method": "Learned potentials made this structure. NEP89 quenched the two films, and PET-MAD relaxed them, and then, with every mass set to 25 u, melted the middle of the stack at 5000 K, held it at 3200 K for 4.5 ps, cooled it to 1400 K in 9 ps and then to 100 K, and relaxed it. r²SCAN at 500 eV (PAW, Γ point, dipole correction) then relaxed it for up to 12 steps, towards 0.12 eV/Å. Atoms tagged 0 stayed where the potentials put them, and those tagged 2 moved as one body. The undoped stacks' and crystalline oxides' values were calculated beforehand in the DFT code, with the same PAW files. A threshold shift is the vacuum step of a blank, which is the same stack with a layer of HfO₂, less this stack's.", "check_against_measurements": "This method missed its check: for six elements, differences between mean shifts were 0.32 V off, where 0.25 was allowed and predicting no change gives 0.44. That supports a large change's direction, and not its size. The other quantities are unchecked. Measured with Sc alone, in other stacks: −0.05 V for a whole film of its oxide, with fixed charge taken out (Adachi et al., ECS Transactions 11(4), 157, 2007). No measured shift was compared for Sn.", "limits": "There is no silicon channel, gate metal or fixed charge, and the layer was put at the interface by hand. The potentials have no explicit long-range electrostatics. PET-MAD's energies favour large dipoles more than r²SCAN's do, so it probably exaggerates differences between layers. The slab's free faces can set its gap. The melt's height is fixed by an assumed volume for each oxide, which the added thickness mostly repeats.", "note": "This is one small glass. Its step scatters from glass to glass by 0.6 to 1.2 V, depending on the layer, so only the mean of many is a prediction. A state's shares are as the DFT code divides it among the atoms, and another division would give other shares.", "zero_of_the_shifts": "The blank only adds HfO₂ to HfO₂, which should shift nothing, yet its vacuum step lies 0.26 ± 0.05 V from that of the stack with no layer, for an unknown cause. So the zero of these shifts is unsure by about that much, and those from the blank were mostly more negative than the measured ones. This layer's mean shift is negative from the blank and positive from the stack with no layer, so the calculation doesn't show which way it moves a threshold.", "threshold_shift_of_all_cells_V": {"mean": -0.063, "standard_error": 0.071, "cells": 120, "mean_from_the_stack_with_no_layer": 0.221}, "r2SCAN": {"vacuum_step_hafnia_less_silica_eV": -1.047, "slab_gap_eV": 2.618, "highest_filled_state_shares": {"O": 0.95, "Si": 0.0, "Hf": 0.05, "Sn": 0.0, "Sc": 0.0}, "lowest_empty_state_shares": {"O": 0.59, "Si": 0.02, "Hf": 0.06, "Sn": 0.33, "Sc": 0.0}, "threshold_shift_V": 0.313, "largest_force_left_eV_per_angstrom": 0.535, "dopants": {"Sc": {"effective_coordination_number": 4.34, "oxygen_bond_angstrom": 2.027, "share_of_its_oxygens_on_Si": 0.25, "share_of_its_oxygens_on_Hf": 0.88}, "Sn": {"effective_coordination_number": 4.64, "oxygen_bond_angstrom": 2.01, "share_of_its_oxygens_on_Si": 0.25, "share_of_its_oxygens_on_Hf": 0.67}}, "Si_O_Si_bridges": 41, "oxygens_on_one_Si": 14, "O_O_bonds": 0}, "structure_from_the_learned_potentials": {"cell_angstrom": [10.5, 10.5, 29.0], "elements": "O O Si O O O O O O O Si O O O Si Si O O Si Si O O Si Si O O Si O Si Si O Si Si Si Si Si O Si Si O Si O Si O O O O O Si O O O O O O Si O O O O O O O Si O O Si O O O O O O Hf Hf Hf O O O Hf O O O O O Hf O O O Hf Hf Hf O O O Hf O O O O O Hf O O O O O O O Hf O O O O Hf O Hf O O Hf Hf O O O Hf O O O O O Hf O Hf Hf Hf Hf O Hf O O O Hf O Hf O O O O Sn O O Sc Sn O O O Sn O O Sn O Sn O Sc Sn O O", "tags": "10100010110100101111011010000011100011111111101011110000100000100001011122112221211122111112122221211212212122121111121221112222222111121112222111111111111111111111111", "positions_angstrom": [[8.555, 8.82, 9.93], [10.096, 2.97, 5.981], [1.982, 9.877, 10.946], [10.276, 7.886, 8.104], [8.275, 9.634, 7.461], [0.673, 5.413, 7.223], [8.452, 5.113, 10.164], [6.567, 9.819, 5.316], [1.12, 6.459, 9.664], [2.166, 0.484, 12.244], [7.968, 6.648, 6.33], [6.47, 9.769, 14.962], [10.433, 0.871, 7.526], [6.603, 4.826, 8.322], [7.904, 9.53, 15.631], [10.237, 1.318, 5.971], [4.928, 0.665, 12.526], [9.071, 0.058, 11.809], [9.062, 1.681, 11.973], [1.867, 5.22, 10.329], [8.426, 7.992, 5.474], [3.56, 2.451, 11.01], [6.856, 3.638, 12.579], [3.906, 7.888, 7.88], [3.124, 5.928, 11.137], [9.047, 0.356, 5.347], [1.273, 0.52, 8.357], [5.052, 3.951, 6.501], [8.095, 9.594, 5.848], [8.754, 8.41, 8.413], [6.441, 3.797, 10.987], [4.394, 6.962, 10.772], [3.093, 2.747, 9.483], [2.573, 0.771, 5.817], [4.541, 2.48, 6.951], [5.128, 10.182, 5.981], [8.135, 8.224, 16.632], [0.896, 2.563, 13.94], [8.487, 9.041, 11.53], [0.873, 1.312, 15.014], [6.812, 5.01, 9.949], [4.415, 7.791, 12.211], [3.658, 0.961, 11.614], [2.687, 4.286, 9.302], [0.053, 3.674, 14.832], [2.347, 10.496, 7.252], [7.725, 2.226, 12.753], [4.578, 6.407, 7.731], [9.597, 3.939, 9.996], [0.529, 4.336, 10.765], [5.829, 6.233, 10.471], [9.14, 2.493, 10.574], [7.896, 7.128, 7.899], [5.435, 1.147, 6.663], [3.135, 2.264, 6.155], [9.962, 4.317, 6.943], [6.958, 8.996, 12.02], [4.354, 2.448, 8.558], [2.32, 7.533, 7.641], [6.473, 6.124, 5.973], [8.878, 5.3, 6.22], [1.109, 0.936, 5.136], [4.081, 7.991, 9.526], [0.96, 6.769, 8.117], [9.624, 3.639, 8.39], [4.681, 8.892, 6.866], [5.628, 5.337, 7.124], [1.807, 1.89, 9.037], [3.78, 10.468, 5.057], [1.672, 8.47, 11.633], [5.495, 3.612, 13.452], [1.007, 10.052, 9.649], [5.738, 5.674, 21.932], [6.993, 2.172, 23.514], [8.563, 3.87, 18.526], [5.784, 2.357, 19.824], [8.461, 5.676, 22.119], [5.739, 2.172, 21.931], [5.701, 0.423, 23.888], [5.53, 9.415, 13.27], [5.699, 7.429, 23.888], [9.988, 2.11, 18.005], [2.501, 9.912, 16.984], [7.466, 9.437, 18.934], [0.446, 3.924, 23.88], [9.577, 7.424, 22.406], [6.46, 6.468, 17.896], [2.14, 8.174, 19.196], [4.844, 0.402, 20.217], [2.466, 0.055, 15.138], [10.327, 8.211, 15.992], [6.995, 9.171, 23.514], [7.027, 7.232, 20.125], [3.213, 2.175, 22.128], [5.741, 9.169, 21.93], [9.576, 3.924, 22.406], [0.447, 0.424, 23.881], [9.712, 7.703, 20.222], [8.463, 9.173, 22.12], [4.46, 3.958, 20.165], [9.064, 9.083, 14.583], [4.325, 7.427, 22.418], [1.346, 6.876, 16.696], [8.142, 7.422, 23.936], [2.888, 3.924, 23.94], [4.516, 7.443, 20.363], [5.7, 3.926, 23.889], [9.695, 3.622, 20.232], [8.14, 3.924, 23.932], [1.738, 9.173, 23.513], [9.152, 5.713, 18.165], [0.446, 7.424, 23.881], [2.118, 6.037, 13.848], [1.262, 8.824, 14.708], [5.56, 5.802, 19.74], [2.523, 4.087, 16.21], [0.552, 2.193, 19.797], [0.489, 5.668, 21.924], [6.84, 4.185, 19.513], [1.739, 5.672, 23.512], [6.994, 5.674, 23.513], [1.846, 0.486, 19.61], [1.876, 3.383, 18.976], [3.847, 1.444, 15.335], [9.576, 0.425, 22.408], [3.211, 9.177, 22.128], [2.887, 0.425, 23.943], [3.212, 5.676, 22.126], [0.486, 2.172, 21.926], [8.142, 0.423, 23.935], [4.327, 0.425, 22.419], [9.848, 0.397, 20.194], [8.398, 7.471, 18.637], [0.58, 9.114, 19.797], [5.828, 8.939, 19.9], [4.327, 3.926, 22.416], [9.193, 7.726, 12.217], [3.434, 3.914, 18.03], [10.127, 9.03, 17.946], [0.488, 9.169, 21.926], [8.459, 2.173, 22.119], [1.74, 2.174, 23.512], [2.885, 7.424, 23.941], [1.157, 5.342, 15.364], [8.433, 0.408, 16.369], [4.596, 9.09, 18.252], [4.086, 7.258, 15.931], [4.392, 2.065, 18.242], [5.738, 6.194, 16.098], [6.611, 6.933, 14.477], [3.658, 9.293, 14.084], [9.442, 2.216, 16.044], [8.382, 6.628, 13.634], [5.064, 4.302, 16.2], [8.226, 3.507, 16.59], [7.445, 1.814, 18.983], [2.524, 7.851, 13.301], [3.888, 5.835, 18.36], [3.48, 10.35, 10.404], [4.043, 3.293, 14.75], [10.41, 2.121, 12.754], [3.493, 0.25, 18.568], [9.874, 6.449, 14.983], [8.69, 0.38, 18.459], [3.122, 7.64, 17.616], [2.359, 3.153, 13.586], [7.893, 4.828, 13.007]]}, "structure_after_r2SCAN": {"cell_angstrom": [10.5, 10.5, 29.0], "elements": "O O Si O O O O O O O Si O O O Si Si O O Si Si O O Si Si O O Si O Si Si O Si Si Si Si Si O Si Si O Si O Si O O O O O Si O O O O O O Si O O O O O O O Si O O Si O O O O O O Hf Hf Hf O O O Hf O O O O O Hf O O O Hf Hf Hf O O O Hf O O O O O Hf O O O O O O O Hf O O O O Hf O Hf O O Hf Hf O O O Hf O O O O O Hf O Hf Hf Hf Hf O Hf O O O Hf O Hf O O O O Sn O O Sc Sn O O O Sn O O Sn O Sn O Sc Sn O O", "tags": "10100010110100101111011010000011100011111111101011110000100000100001011122112221211122111112122221211212212122121111121221112222222111121112222111111111111111111111111", "positions_angstrom": [[8.64, 8.785, 9.935], [10.096, 2.97, 5.981], [1.93, 9.904, 11.008], [10.276, 7.886, 8.104], [8.275, 9.634, 7.461], [0.673, 5.413, 7.223], [8.422, 5.149, 10.17], [6.567, 9.819, 5.316], [1.095, 6.483, 9.675], [1.968, 0.62, 12.24], [7.968, 6.648, 6.33], [6.583, 9.885, 14.403], [10.433, 0.871, 7.526], [6.603, 4.826, 8.322], [7.85, 9.903, 15.382], [10.237, 1.318, 5.971], [4.73, 1.055, 12.568], [8.851, 0.145, 11.753], [8.849, 1.745, 11.945], [1.855, 5.227, 10.288], [8.426, 7.992, 5.474], [3.343, 2.623, 10.95], [6.638, 3.651, 12.526], [3.906, 7.888, 7.88], [3.149, 5.89, 11.07], [9.047, 0.356, 5.347], [1.273, 0.52, 8.357], [5.052, 3.951, 6.501], [8.095, 9.594, 5.848], [8.754, 8.41, 8.413], [6.319, 3.821, 10.922], [4.378, 6.98, 10.754], [3.032, 2.826, 9.378], [2.573, 0.771, 5.817], [4.541, 2.48, 6.951], [5.128, 10.182, 5.981], [7.99, 8.483, 16.237], [0.682, 2.734, 13.871], [8.153, 9.203, 11.41], [0.693, 1.553, 14.997], [6.787, 5.045, 9.939], [4.395, 7.791, 12.202], [3.45, 1.182, 11.637], [2.613, 4.354, 9.148], [-0.176, 3.902, 14.663], [2.347, 10.496, 7.252], [7.492, 2.242, 12.727], [4.578, 6.407, 7.731], [9.561, 3.969, 9.987], [0.516, 4.329, 10.733], [5.843, 6.293, 10.464], [8.999, 2.564, 10.564], [7.896, 7.128, 7.899], [5.435, 1.147, 6.663], [3.135, 2.264, 6.155], [9.962, 4.317, 6.943], [6.546, 9.396, 11.382], [4.354, 2.448, 8.558], [2.32, 7.533, 7.641], [6.473, 6.124, 5.973], [8.878, 5.3, 6.22], [1.109, 0.936, 5.136], [4.069, 8.029, 9.522], [0.96, 6.769, 8.117], [9.624, 3.639, 8.39], [4.681, 8.892, 6.866], [5.628, 5.337, 7.124], [1.778, 1.926, 8.959], [3.78, 10.468, 5.057], [1.711, 8.498, 11.701], [5.292, 3.764, 13.404], [1.027, 10.071, 9.659], [5.406, 5.975, 21.678], [6.661, 2.473, 23.26], [8.232, 4.169, 18.255], [5.428, 2.638, 19.582], [8.13, 5.977, 21.865], [5.407, 2.473, 21.678], [5.369, 0.724, 23.634], [5.37, 9.692, 12.923], [5.368, 7.73, 23.634], [9.622, 2.423, 17.755], [2.178, 10.07, 16.73], [7.132, 9.686, 18.603], [0.114, 4.225, 23.626], [9.246, 7.725, 22.153], [6.142, 6.846, 17.663], [1.877, 8.549, 18.974], [4.484, 0.668, 19.96], [2.222, 0.234, 14.867], [10.157, 8.473, 15.823], [6.664, 9.472, 23.26], [6.736, 7.532, 19.891], [2.882, 2.476, 21.874], [5.41, 9.47, 21.676], [9.244, 4.225, 22.152], [0.115, 0.724, 23.627], [9.403, 7.996, 19.963], [8.131, 9.474, 21.866], [4.123, 4.266, 19.926], [9.307, 9.874, 14.666], [3.994, 7.728, 22.164], [1.099, 7.07, 16.587], [7.811, 7.723, 23.683], [2.556, 4.225, 23.686], [4.205, 7.752, 20.095], [5.368, 4.227, 23.635], [9.328, 3.928, 19.981], [7.809, 4.225, 23.678], [1.406, 9.474, 23.26], [8.833, 6.006, 17.892], [0.114, 7.725, 23.627], [1.956, 6.073, 13.738], [1.217, 8.883, 14.547], [5.271, 6.113, 19.507], [2.238, 4.235, 16.049], [0.192, 2.506, 19.546], [0.157, 5.969, 21.67], [6.457, 4.463, 19.152], [1.408, 5.973, 23.258], [6.663, 5.975, 23.259], [1.496, 0.82, 19.282], [1.48, 3.768, 18.791], [3.638, 1.559, 15.271], [9.245, 0.726, 22.154], [2.879, 9.478, 21.874], [2.555, 0.726, 23.689], [2.88, 5.977, 21.872], [0.154, 2.473, 21.672], [7.811, 0.724, 23.681], [3.995, 0.726, 22.165], [9.516, 0.693, 19.96], [8.108, 7.775, 18.377], [0.268, 9.43, 19.565], [5.521, 9.225, 19.645], [3.996, 4.228, 22.163], [8.574, 7.99, 12.422], [3.095, 4.184, 17.897], [9.824, 9.331, 17.731], [0.156, 9.47, 21.672], [8.127, 2.474, 21.866], [1.408, 2.475, 23.258], [2.554, 7.725, 23.687], [0.911, 5.536, 15.25], [7.891, 0.799, 16.237], [4.315, 9.368, 17.958], [3.725, 7.432, 15.629], [4.013, 2.33, 18.038], [5.356, 6.343, 15.953], [6.297, 6.895, 14.342], [3.589, 9.534, 13.894], [9.06, 2.472, 15.78], [8.071, 6.55, 13.633], [4.758, 4.454, 16.107], [7.909, 3.837, 16.304], [7.109, 2.087, 18.831], [2.602, 7.876, 13.384], [3.628, 6.136, 18.084], [3.452, 10.421, 10.56], [3.804, 3.395, 14.66], [10.159, 2.195, 12.767], [3.157, 0.486, 18.292], [9.657, 6.686, 14.818], [8.331, 0.685, 18.252], [2.829, 7.93, 17.384], [2.169, 3.208, 13.449], [7.766, 4.776, 12.934]]}, "run_times": ["melt and quench of 2 cells with the learned potential PET-MAD, 64 runs (167 atoms): 2,119 to 5,516 s each on 4 vCPUs (AMD EPYC, Intel Xeon).", "r²SCAN relaxation, 127 runs (167 atoms): 116 to 1,240 s each on 16 vCPUs (AMD EPYC, Intel Xeon).", "HSE06 single point, 4 runs (167 atoms): 439 to 842 s each on 16 vCPUs (AMD EPYC, Intel Xeon)."]}